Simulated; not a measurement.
{"formula": "CaRhCuGe2", "space_group": "I-4m2", "property": "optical response and colour of a metal", "method": {"name": "r²SCAN", "program": "dft", "known_error": "In our tests on 21 metals, its reflectance near 633 nm missed the measured one by 4 percentage points in the median, but by 19 to 28 in copper, TiN and AuAl₂, and in an earlier test by 38 in VN."}, "notes": ["The spectrum is that of independent particles, without local fields or spin–orbit coupling. The free electrons' damping isn't calculated, but taken as 0.1 eV. The transitions between bands are smeared by 0.1 eV, and their lifetimes, which would smooth peaks and dips, are left out.", "A reflectance is a flat surface's at normal incidence, and the colour is that of its mirror reflection in daylight. They and ε are means over polarisations. The film is free-standing and has that mean ε, and the sunlight is AM1.5G. The sphere is far smaller than the wavelength, and a value for a range is a mean over photon energy. The dip is the lowest clear local minimum from 390 to 750 nm, and its place is only rough.", "r²SCAN puts the filled d bands of Cu too high, so any transitions from them begin too low, in a true metal by some tenths of an eV.", "The lowest plasmon is taken as the first energy at which ε₁ rises through zero with an ε₂ under 2, or under 5 if that zero is sharp. The strongest peak of energy loss can lie far higher. Over 8 eV ε₁ often grazes zero, so the plasmon can be many eV wide, and another zero could have counted. Its energy hasn't been tested against measurement."], "structure": {"cell": {"a": 4.131, "c": 10.343}, "sites": [["Ca", "2a", 0, 0, 0], ["Rh", "2c", 0, 0.5, 0.25], ["Cu", "2d", 0, 0.5, 0.75], ["Ge", "4e", 0, 0, 0.3759]], "relaxed_in": "r²SCAN", "starting_structure": "a calculated one from the Alexandria database"}, "values": {"unscreened_plasma_energy_of_free_electrons_eV": 5.07, "least_unscreened_plasma_energy_over_polarisations_eV": 5.02, "polarisation_of_plasmon_and_onset": "none, as they are those of the mean ε", "lowest_plasmon_eV": 15.19, "interband_onset_eV": null, "reflectance_percent": {"450 nm": 36, "550 nm": 38, "633 nm": 55, "650 nm": 60}, "permittivity_at_633_nm": {"ε1": -4.6, "ε2": 6.6}, "dip_in_reflectance": {"wavelength_nm": 500, "reflectance_percent": 30}, "interband_ε2": {"0.5 eV": 62, "0.75 eV": 46, "1 eV": 28, "1.25 eV": 14, "1.5 eV": 11, "2 eV": 6.2, "3 eV": 10, "5 eV": 6.6}, "plasmonic_quality_−ε1/ε2_at_633_nm": 0.7, "colour_CIELAB": {"L*": 69, "a*": 13, "b*": 5, "C*": 14}, "sunlight_absorbed_by_an_opaque_piece_percent": 40, "daylight_through_a_10_nm_film_percent": 52, "width_of_hyperbolic_range_eV": 0.0, "absorption_of_a_small_sphere_in_water_um2_per_um3": {"400 to 700 nm": 25, "700 to 1350 nm": 6.7}, "mean_interband_ε2_from_800_to_2500_nm": 30}, "ground_state": {"method": "r²SCAN", "program": "dft", "energy_above_hull_meV_per_atom": 74, "magnetic_order": "none"}, "notes_on_the_results": {"notes": ["The free electrons' plasma energy is 5.07 eV (5.0 across c and 5.2 along c). The mean ε₁ first rises through zero at 2.30 eV, but with an ε₂ of 6.6 that is too damped to count as a plasmon. The lowest zero that is sharp, or has little loss, is the plasmon at 15.19 eV.", "Up to 8 eV, the mean ε₂ of the transitions between bands has a local peak of 12 at 3.4 eV. It is already over 1 at 0.3 eV, the lowest energy that is looked at, so no onset is given. A clear window, in which it stays under 1 just above the plasmon, is looked for only where the plasmon lies under 5 eV.", "Between 0.5 and 5 eV, a small sphere of it in water absorbs with its most prominent peak at 2.01 eV, where its cross-section for each volume is 33 μm² per μm³ and ε is −3.1 + 6.0i for the polarisation that absorbs most. By 5 eV that cross-section has risen further, to 54. The sphere's plasmon needs ε₁ near −3.5 and a small ε₂.", "From 5.36 eV to 6.01 eV, ε₁ is negative for one polarisation and positive for another, and that is the widest of several such stretches. But to count as hyperbolic it has to be larger in size than ε₂ in both, and no such range is 0.05 eV wide. Within that stretch it comes nearest at 5.80 eV, where ε is 0.84 + 6.7i across c and −0.66 + 6.9i along c."]}, "run_times": {"this_property": ["r²SCAN single point with independent-particle optics (5 atoms, 864 k-points, 76 bands, k·p interpolation between the k-points): 49 s on 4 vCPUs (AMD EPYC)."]}}